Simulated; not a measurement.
{"formula": "Ca2Mg2GeSi", "space_group": "P4mm", "property": "point defect", "of": {"defect": "B on Si's site"}, "method": {"name": "HSE06 supercell at one k-point, with the atoms held where r²SCAN left them after a search in PBEsol, and corrected for its size", "program": "VASP 6.6.1, with our DFT code for the band gap and the permittivities, and pydefect 0.10.1 for the correction"}, "notes": ["Charges from +1 to −1 were calculated, in a supercell of 48 atoms whose images lie 11.4 Å apart. There, at one mean-value k-point, away from Γ, VASP relaxed eight defect structures with PBEsol, and then, with r²SCAN, the best at each charge that the defect held. A relaxation stops, often at its first step in the second functional, once it is predicted to gain under 4 meV more in the first or 8 meV in the second, and that gain is counted. One that runs out of steps may have up to 50 meV left. The size correction (after Kumagai and Oba) uses a static permittivity of 23 to 27 by axis, from our DFT code's perturbation theory with r²SCAN. That functional gives this crystal a direct gap of only 0.32 eV, so the permittivity is a rough one, from a coarse k-mesh that avoids the points of high symmetry.", "Only the nearest neighbours are listed, so longer bonds may be left out.", "A shallow level's depth isn't the hybrid's own, since the model takes its mass and permittivity from the study in r²SCAN."], "caution": "The crystal's structure or ground state is in some doubt; see the notes after the results.", "structure": {"cell": {"a": 4.391, "c": 7.295}, "sites": [["Ca", "1a", 0, 0, 0], ["Ca", "1b", 0.5, 0.5, 0.3086], ["Mg", "2c", 0.5, 0, 0.6554], ["Ge", "1a", 0, 0, 0.4214], ["Si", "1b", 0.5, 0.5, 0.8853]], "relaxed_in": "r²SCAN", "starting_structure": "a calculated one from the Open Quantum Materials Database"}, "values": {"host_band_gap_eV": 0.5, "stable_charges": [0, -1], "transition_levels": [{"charges": "0/-1", "above_valence_band_eV": 0.01, "below_conduction_band_eV": 0.48, "kind": "shallow acceptor"}]}, "ground_state": {"method": "r²SCAN", "program": "our DFT code", "energy_above_hull_meV_per_atom": 24, "magnetic_order": "none"}, "notes_on_the_results": {"notes": ["VASP then ran HSE06 on two of the defect's structures and on the perfect cell, with the atoms held. Those are the states that were stable in r²SCAN or might become so, and the hybrid hasn't tested any other charge. The valence-band top is the perfect cell's highest level, moved by r²SCAN's step from its k-point to the true top, and the gap of 0.5 eV is HSE06's by our DFT code.", "As the Fermi level rises through the gap, the defect's charge goes from 0 to −1. (0/−1) is shallow: no deeper state of its hole was found, and a hydrogen-like model with a calculated band mass of 0.53 free-electron masses binds it by roughly 0.011 eV. No positive state was found to be stable in the gap.", "Counting from the valence-band top, the study from r²SCAN's energies, in the same gap, has (0/−1) shallow, about 0.011 eV from the valence-band top by a hydrogen-like model.", "At a charge of −1, it has 4 Mg at 2.54 Å and 5 Ca at 3.06 to 3.20 Å, where Si had 4 Mg at 2.76 Å and 5 Ca at 3.09 to 3.22 Å.", "The remaining notes are on the crystal's structure and ground state.", "In r²SCAN, a gap as narrow as this crystal's is often half the real one, or less."], "on_the_method": {"known_error": "Only two deep acceptors' levels were checked, which were 0.06 and 0.13 eV deeper than measured."}}, "run_times": {"this_property": ["Our DFT code, r²SCAN single point (6 atoms, 64 k-points): 7 s on 4 vCPUs (Intel Xeon).", "Our DFT code, HSE06 single point with band energies, 6 runs (6 atoms, 108 k-points): from 31 s (bands at 4 k-points) to 97 s (bands at 6 k-points) on 16 vCPUs, summing to 6.1 min.", "Our DFT code, r²SCAN single point with band energies (6 atoms, 128 k-points, bands at 4 k-points): 9 s on 4 vCPUs (Intel Xeon).", "Our DFT code, r²SCAN DFPT permittivity and Born charges with their ground state (6 atoms, 75 k-points): 3.2 min on 4 vCPUs (Intel Xeon).", "Our DFT code, r²SCAN DFPT Γ-point phonons with their ground state (6 atoms, 75 k-points): 10 min on 4 vCPUs (Intel Xeon).", "pydefect, finite-size charge corrections, 8 runs: 2 s each on 4 vCPUs (AMD EPYC), summing to 16 s.", "Its runs, timed or not, include those on the perfect crystal, and the semilocal search for the defect's structures."]}}